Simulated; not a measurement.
{"formula": "LaZrIr", "space_group": "P4/nmm", "property": "plasma frequency and Fermi velocity", "method": {"name": "r²SCAN", "program": "The DFT code and BoltzTraP2 26.3.1", "known_error": "In our tests on 28 metals, its plasma frequencies missed the measured ones by 13% in the median and were mostly too high, most of all in the magnets Fe and FeSn, at 1.7 and 2.6 times the measured."}, "notes": ["BoltzTraP2 interpolated the bands from 354 irreducible k-points. The sums over the Fermi surface are at 300 K, without spin–orbit coupling. The plasma frequency is Drude's, unscreened. All electrons are taken to have one mean free path λ, which isn't calculated. Correlations that make electrons heavier are left out."], "values": {"plasma_frequency_eV": 4.47, "rms_fermi_velocity_1e5_m_per_s": 4.15, "resistivity_times_mean_free_path_1e-16_ohm_m2": 11.0, "lowest_plasma_frequency_eV": 4.29, "highest_plasma_frequency_eV": 4.79, "resistivity_times_mean_free_path_along_best_axis_1e-16_ohm_m2": 10.1, "resistivity_times_mean_free_path_along_worst_axis_1e-16_ohm_m2": 11.5}, "structure": {"origin_choice": 2, "cell": {"a": 4.721, "c": 6.693}, "sites": [["La", "2c", 0.25, 0.25, 0.3776], ["Zr", "2a", 0.75, 0.25, 0], ["Ir", "2c", 0.25, 0.25, 0.8013]], "relaxed_in": "r²SCAN", "starting_structure": "a calculated one from the Open Quantum Materials Database"}, "ground_state": {"method": "r²SCAN", "program": "dft", "energy_above_hull_meV_per_atom": 0, "magnetic_order": "none"}, "notes_on_the_results": {"notes": ["The plasma frequency is 4.29 eV in the ab plane and 4.79 along c, with a root mean square of 4.47. On their own k-mesh, these sums have 1.10 states per eV and atom at the Fermi level.", "The resistivity times λ is 11.5 × 10⁻¹⁶ Ω m² in the ab plane and 10.1 along c, with a harmonic mean of 11.0."]}, "run_times": {"this_property": ["r²SCAN single point with band energies, 2 runs (6 atoms, 294 k-points): 14 s (bands at 60 k-points) and 15 s (bands at 144 k-points) on 4 vCPUs (AMD EPYC).", "r²SCAN single point with band energies, 3 runs (6 atoms, 294 k-points): from 9 s (bands at 320 k-points) to 10 s (bands at 354 k-points) on 16 vCPUs (AMD EPYC), summing to 29 s.", "BoltzTraP2, band interpolation and Boltzmann transport, 3 runs (6 atoms, 5 bands): from 3 s (60 irreducible k-points) to 4 s (354 irreducible k-points) on 4 vCPUs (Intel Xeon), summing to 10 s.", "Together these used 10 vCPU-minutes."]}}